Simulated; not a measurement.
{"formula": "Li4BiRhO6", "space_group": "C2", "property": "lattice thermal conductivity", "of": {"temperature_K": 300}, "method": {"name": "the phonons' Boltzmann equation with three-phonon, four-phonon and isotope scattering, and wave-like tunnelling between branches, on forces from r²SCAN", "program": "The DFT code, phono3py 4.13 and FourPhonon 1.3, with our own scripts for the force constants", "known_error": "In our tests near 300 K, some in PBEsol, crystals that were too anharmonic for this method or had imaginary modes came out at 0.3 to 4 times the measured value."}, "notes": ["The crystal is taken as perfectly ordered, and any mixing of its elements on one kind of site, as in a solid solution, would usually lower the conductivity, and greatly if their masses differ widely.", "An element's sites are numbered in the order in which the structure lists them.", "Wavevectors q are in the reciprocal axes of the conventional cell.", "The vibrations are calculated without spin–orbit coupling, which can shift them with such heavy atoms.", "The remaining notes are on the crystal's structure and ground state.", "In our tests on compounds of Rh, Ir, Pd, Pt or Au with oxygen or a halogen, the gap in r²SCAN was typically 30 to 50% narrower than HSE06's, which may itself be too wide."], "caution": "Some of these results are doubtful; see the notes after them.", "values": {"conductivity_W_per_m_K": null}, "structure": {"cell": {"a": 5.289, "b": 9.312, "c": 5.121, "beta": 108.4}, "sites": [["Li", "2a", 0, 0, 0], ["Li", "2a", 0, 0.2966, 0], ["Li", "2a", 0, 0.6169, 0], ["Li", "2b", 0, 0.4689, 0.5], ["Bi", "2b", 0, 0.8036, 0.5], ["Rh", "2b", 0, 0.1349, 0.5], ["O", "4c", 0.2283, 0.9755, 0.7393], ["O", "4c", 0.2329, 0.2898, 0.7342], ["O", "4c", 0.245, 0.1391, 0.2631]], "relaxed_in": "r²SCAN", "starting_structure": "a calculated one from the Open Quantum Materials Database"}, "ground_state": {"method": "r²SCAN", "program": "dft", "energy_above_hull_meV_per_atom": 0, "magnetic_order": "none"}, "notes_on_the_results": {"notes": ["The conductivity isn't settled, since at 300 K the calculated widths of its phonons are on average 8.8% of their frequencies, and we trust this perturbation theory only up to 8%. Without four-phonon scattering, whose calculated rates are unsure once they are so high, the mean width would be 5.8%. The fitted force constants give no imaginary phonon.", "The solution itself came to 2.32 W/(m K), as a mean over directions. That and the figures below may be far off, and count as no values. In our tests, crystals that were too anharmonic mostly came out at 0.4 to 0.9 times their measured conductivities, but CuI at 4 times. The force constants were fitted to the forces in 142 randomly displaced supercells, with Born charges found by perturbation theory with r²SCAN.", "By direction, the solution came to 2.65 W/(m K) along a, 2.35 along b and 2.11 along c, and its principal values are 1.96, 2.35 and 2.67. The lowest lies 9° from the normal to a and b.", "The heat capacity is 3.29 MJ/(m³ K). In displacements as large as classical thermal motion's, the cubic forces are 16% of the harmonic ones. The strongest bonds set that figure, which says little of a loosely held atom. Over all the modes, most of which carry little heat, the phonons' widths are on average 8.8% of their frequencies, and would be 5.8% without four-phonon scattering. Four-phonon collisions make 17% of the scattering of those that carry the heat.", "Half of the heat is carried by phonons below 51 cm⁻¹, and nine tenths below 114, in a spectrum that reaches 637. Half is carried by free paths of over 19 nm, in modes that hold 0.37% of the heat capacity. Half is carried by phonons that are faster than 3.2 km/s, and half by those that live longer than 5.4 ps. These medians follow whichever modes still carry the heat, so more scattering can raise them.", "By frequency, in steps of 50 cm⁻¹ from zero, the shares of the heat are 47, 41, 4, 2, 1 and 1%, with 5% above 300. By branch, counted from the lowest at each wavevector, the first 6 carry 21, 42, 28, 1, 1 and 0%, and the other 30 together 7%.", "These are the 8 modes with the largest shares of the heat on this mesh of 810 wavevectors, each with its number of equivalent wavevectors, its frequency, speed and lifetime, and their joint share: branch 2 at q = (0, 1/5, 0), ×2, 24 cm⁻¹, 3.3 km/s, 44 ps, 4.2%; branch 2 at q = (1/9, 0, −1/9), ×2, 31 cm⁻¹, 3.3 km/s, 35 ps, 3.5%; branch 1 at q = (1/9, 0, −1/9), ×2, 29 cm⁻¹, 3.3 km/s, 36 ps, 3.5%; branch 2 at q = (1/9, 1/5, 0), ×4, 35 cm⁻¹, 3.3 km/s, 21 ps, 3.4%; branch 3 at q = (0, 0, 1/9), ×2, 39 cm⁻¹, 4.9 km/s, 15 ps, 3.1%; branch 2 at q = (0, 1/5, 1/9), ×4, 34 cm⁻¹, 3.2 km/s, 20 ps, 3.1%; branch 3 at q = (1/9, 0, 0), ×2, 43 cm⁻¹, 5.7 km/s, 11 ps, 3.0%; branch 3 at q = (0, 1/5, 0), ×2, 38 cm⁻¹, 5.2 km/s, 12 ps, 2.9%. The modes nearest Γ also stand for the longer waves that the mesh misses, so their shares, and those of the lowest frequencies, depend on the mesh. The four-phonon rates are sampled at random, so the lifetime and share of a mode that is scattered mostly that way can be far off.", "It would be 17% higher without four-phonon scattering, the same with one isotope of each element, and the same by relaxation times, which treat every collision as resisting the flow. Tunnelling between modes gives 25% of it, or 0.57 W/(m K), which is left out of the shares of the heat above. Our own correction for the longest sound waves, which phono3py's mesh samples poorly, gives 14% of the conductivity. In grains of 100 nm, whose walls scatter every phonon, it is 1.89 W/(m K), or 81% as much. That includes 0.57 W/(m K) of tunnelling, which was calculated again with the walls' scattering added to the modes' widths. Of the heat in those grains, tunnelling aside, half is carried below 58 cm⁻¹ and nine tenths below 159, and the lowest three branches carry 88%. With tunnelling, the conductivity within such a grain is 2.18 W/(m K) along a, 1.92 along b and 1.64 along c. Tunnelling isn't calculated again for the mean values without four-phonon scattering and with one isotope of each element, but is held at 0.57 W/(m K).", "By the fitted force constants, the lowest optical mode at Γ is 120 cm⁻¹, with 37% of its kinetic energy on Bi, 34% on Rh and 23% on O (14% on O2); and the lowest mode of the waves that double the cell, at q = (0, 0, 1/2), is 54 cm⁻¹, moving the atoms mostly along a, with 54% of its kinetic energy on Bi, 23% on Rh and 20% on O. A mode can be low because its atoms are heavy, so these shares needn't show which atom is held most loosely.", "At 300 K its phonons are strongly damped. Heat then also shifts their frequencies, which is left out, and can change the value by a third or more.", "A separate calculation of its harmonic spectrum, by frozen waves, found no imaginary mode at its own wavevectors."]}, "run_times": {"this_property": ["Drawing of randomly displaced supercells: 2 s on 4 vCPUs (AMD EPYC).", "r²SCAN single point, 72 runs: from 5 s (60 atoms, 12 k-points) to 31 s (60 atoms, 36 k-points) on 16 vCPUs, summing to 15 min.", "r²SCAN single point, 74 runs: from 15 s (36 atoms, 12 k-points) to 43 s (48 atoms, 12 k-points) on 4 vCPUs (Intel Xeon), summing to 36 min.", "r²SCAN DFPT permittivity and Born charges with their ground state (12 atoms, 192 k-points, further k-points of its own for the field's response): 23 s on 16 vCPUs (Intel Xeon).", "phono3py and FourPhonon, phonon Boltzmann transport with three-phonon scattering and randomly sampled four-phonon processes, after a fit of force constants to given forces (12 atoms, 810 three-phonon q-points): 7.6 min on 16 vCPUs (AMD EPYC).", "Together these used 8.5 vCPU-hours."]}}